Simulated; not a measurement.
{"formula": "Sr2GeSe4", "space_group": "Ama2", "property": "point defect", "of": {"defect": "Sb on Ge's site"}, "method": {"name": "r²SCAN+rVV10 supercell at one k-point, searched from several starting structures in PBEsol, corrected for its size, and set against HSE06's band edges", "program": "VASP 6.6.1, with our DFT code for the band edges and the permittivity, and pydefect 0.10.1 for the correction", "known_error": "Twenty donors' levels were 0.15 eV from measured ones on average, but the seven deeper than 0.1 eV were 0.4 off and the worst 1.4; formation energies were 0.5 eV off for Schottky and Frenkel pairs, nearly all in halides, and a like calculation of neutral oxygen vacancies was 0.8 eV off."}, "notes": ["Charges from +1 to −1 were calculated, in a supercell of 56 atoms whose images lie 12.7 Å apart. There, at one mean-value k-point, away from Γ, VASP relaxed eleven defect structures with PBEsol, and then, with r²SCAN+rVV10, the best at each charge that the defect held. A relaxation stops, often at its first step in the second functional, once it is predicted to gain under 4 meV more in the first or 8 meV in the second, and that gain is counted. One that runs out of steps may have up to 50 meV left. The size correction (after Kumagai and Oba) uses a static permittivity of 10.8 to 11.2 by axis.", "The remaining notes are on the crystal's structure and ground state.", "The gap in r²SCAN+rVV10 is typically 20 to 30% too narrow, by our tests."], "caution": "Some of these results are doubtful; see the notes after them.", "structure": {"cell": {"a": 10.277, "b": 10.537, "c": 7.426}, "sites": [["Sr", "4a", 0, 0, 0], ["Sr", "4b", 0.25, 0.1921, 0.4456], ["Ge", "4b", 0.25, 0.2749, 0.9635], ["Se", "4b", 0.25, 0.0763, 0.8119], ["Se", "4b", 0.25, 0.4312, 0.7342], ["Se", "8c", 0.0605, 0.2828, 0.1435]], "relaxed_in": "r²SCAN+rVV10", "starting_structure": "a measured one from the Crystallography Open Database"}, "values": {"host_band_gap_eV": 2.7, "stable_charges": [1, 0, -1], "transition_levels": [{"charges": "+1/0", "above_valence_band_eV": 1.7, "below_conduction_band_eV": 1.0}, {"charges": "0/-1", "above_valence_band_eV": 1.95, "below_conduction_band_eV": 0.75}], "formation_energy_with_fermi_level_at_valence_band_top_eV": {"+1": -0.45, "0": 1.25, "-1": 3.2}, "formation_energy_with_fermi_level_in_mid_gap_eV": 0.9, "growth_for_these_energies": {"favours_the_defect": "most", "chemical_potentials_from_elements_at_0_K_eV": {"Sb": -0.49, "Ge": -0.67}, "in_equilibrium_with": ["solid SrSe from the Materials Project", "solid SrSbSe₃ from the Materials Project"]}, "unpaired_electrons": {"+1": 0, "0": 1, "-1": 0}, "capture_of_a_carrier": {"charge_before": 0, "captures": "hole", "zero_phonon_line_eV": 1.7, "relaxation_energy_eV": 0.52, "mean_phonon_energy_meV": 17, "huang_rhys_factor": 30.5, "classical_barrier_to_nonradiative_capture_eV": 0.67, "emission_peak_if_radiative_eV": 1.18, "emission_width_at_300_K_eV": 0.39}}, "ground_state": {"method": "r²SCAN+rVV10", "program": "our DFT code", "energy_above_hull_meV_per_atom": 0, "magnetic_order": "none"}, "notes_on_the_results": {"notes": ["Aligned by the mean electrostatic potential, HSE06's valence-band top lies 0.32 eV below r²SCAN+rVV10's, and its conduction-band bottom 0.25 eV above r²SCAN+rVV10's, whose gap is 2.12 eV with the supercell's settings. Unless it is said below, a deep level stays put while those edges move, so its depth changes by that edge's shift.", "At a charge of +1, it has 4 Se at 2.50 to 2.53 Å, where Ge had 4 Se at 2.37 Å. At a charge of 0, with one unpaired electron and 77% of the atoms' spin on three Se and one Sb, it has 4 Se at 2.60 to 2.63 Å, where Ge had 4 Se at 2.37 Å. At a charge of −1, it has 4 Se at 2.72 to 2.75 Å, where Ge had 4 Se at 2.37 Å.", "At a charge of 0 the defect can capture a hole from the valence-band top, which frees 1.70 eV. The atoms then move, by 5.0 amu^½ Å in mass-weighted distance, and give 0.52 eV to phonons, so the emission peaks at 1.18 eV. Of that relaxation, 0.16 eV is the correction for the cell's size, mostly for the ions' polarisation beyond it. The motion and its forces are only those within the cell. By the forces that set off that motion, the phonons' mean energy is 17 meV, and so the Huang–Rhys factor is 30. That makes the band 0.22 eV wide at half its height in the cold, and 0.39 eV at 300 K. The two states' parabolas cross 0.67 eV up, which is the classical barrier to capture without light. Any error in HSE06's gap passes into these energies. Stiff modes rule the phonons' mean energy, so the Huang–Rhys factor is a lower bound. In our tests in GaN, this method's emission peaks were 0.15 to 0.9 eV too low.", "With the Fermi level less than 0.45 eV above the valence-band top its energy is below zero, so it would form until it had pushed the Fermi level back.", "Only the nearest neighbours are listed, so longer bonds may be left out. HSE06 often makes so wide a gap too narrow, by a few tenths of an eV or, in the widest, by over 2 eV, so levels may lie further from one edge or both than is given, and one just inside the true gap may be missed. The edges' error also passes into the formation energies of charged states, and of those with a shallow or localised carrier."]}, "run_times": {"this_property": ["Our DFT code, r²SCAN single point, 2 runs (14 atoms): 21 s (32 k-points) and 46 s (96 k-points) on 4 vCPUs (Intel Xeon Platinum 8488C).", "Our DFT code, r²SCAN single point with band energies (14 atoms, 32 k-points, bands at 54 k-points): 19 s on 16 vCPUs (AMD EPYC).", "Our DFT code, r²SCAN single point with band energies, 2 runs (14 atoms): 19 s (32 k-points, bands at 8 k-points) and 31 s (63 k-points, bands at 4 k-points) on 4 vCPUs (AMD EPYC).", "Our DFT code, HSE06 single point with band energies (14 atoms, 32 k-points, bands at 1 k-point): 2.8 min on 16 vCPUs (AMD EPYC).", "Our DFT code, r²SCAN DFPT Γ-point phonons, permittivity and Born charges with their ground state (14 atoms, 48 k-points, further k-points of its own for the field's response): 1.7 min on 16 vCPUs (AMD EPYC).", "pydefect, finite-size charge corrections, 12 runs: 2 to 3 s each on 4 vCPUs, summing to 25 s.", "Its runs, timed or not, include those on the perfect crystal, and any on an element, but not those behind its hull of competing phases."]}}